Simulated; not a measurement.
{"formula": "TiTaPt2", "space_group": "P4/mmm", "property": "electric field gradients and quadrupole couplings", "method": {"name": "r²SCAN", "program": "dft", "known_error": "These runs use the DFT code's usual PAW data, as the ground state did."}, "notes": ["The gradients are for atoms at rest. Vzz is the tensor's principal value of largest size. A coupling is the size of eQVzz/h, for the isotope's tabulated quadrupole moment Q (Stone, IAEA, INDC(NDS)-0833, 2021).", "Spin–orbit coupling is left out, which can move the gradients at and beside Ta and Pt. In our tests it moved some heavy elements' by next to nothing, and Bi's in Bi₂Se₃ by over half.", "We haven't compared a gradient at Pt with measurement, so the known error doesn't cover it.", "The gradients are those of the magnetic state, whose order, uneven filling of the orbitals or slight distortion can give a site a gradient or an asymmetry that the structure's symmetry forbids. Where it makes a site's atoms differ, the largest is given. An NQR line leaves out the hyperfine field of that order, which would split it.", "The remaining notes are on the crystal's structure and ground state.", "r²SCAN can give a metal moments that are too large, or that the real one lacks, and can choose the wrong order."], "caution": "Some of these results are doubtful; see the notes after them.", "values": {"sites": {"Ti": {"Vzz_1e21_V_per_m2": 0.44, "asymmetry": 0.0, "isotope": "49Ti", "quadrupole_coupling_size_MHz": 2.63, "highest_NQR_line_MHz": 0.564}, "Ta": {"Vzz_1e21_V_per_m2": 5.01, "asymmetry": 0.0, "isotope": "181Ta", "quadrupole_coupling_size_MHz": 384, "highest_NQR_line_MHz": 82.4}, "Pt": {"Vzz_1e21_V_per_m2": -13.8, "asymmetry": 0.0, "Vzz_axis": "along c"}}}, "structure": {"cell": {"a": 2.807, "c": 8}, "sites": [["Ti", "1a", 0, 0, 0], ["Ta", "1b", 0, 0, 0.5], ["Pt", "2h", 0.5, 0.5, 0.2457]], "relaxed_in": "r²SCAN", "starting_structure": "a calculated one from the Alexandria database"}, "ground_state": {"method": "r²SCAN", "program": "dft", "energy_above_hull_meV_per_atom": 12, "magnetic_order": "ferromagnetic", "kind_of_order_is_decided_in_this_method": false}, "notes_on_the_results": {"notes": ["By Löwdin's projections in the DFT code, Pt's d orbitals hold 8.86 electrons, and dxy + dx²−y² − (dxz + dyz)/2 − dz² is +0.01, with z along the axis of Vzz. These counts move charge from anions to cations, so they compare only between sites with like neighbours, and to about 0.03 electron. A positive imbalance makes Vzz more positive, but uneven p orbitals, which aren't counted, often outweigh it.", "The gradient at Pt is what is left of large parts that cancel.", "At Ti and Ta, a coarser mesh of k-points may change the gradient by up to a quarter, or by 0.04 × 10²¹ V/m² where it is small.", "The remaining notes are on the crystal's structure and ground state.", "The magnetic order is undecided, since the lowest states are too close to rank with confidence."]}, "run_times": {"this_property": ["r²SCAN single point with electric field gradients (4 atoms, 15,680 k-points, spin-polarised): 92 s on 16 vCPUs (Intel Xeon).", "r²SCAN single point with electric field gradients on a coarser k-mesh as a check (4 atoms, 6,174 k-points, spin-polarised): 98 s on 4 vCPUs (Intel Xeon).", "r²SCAN single point (4 atoms, 3,456 k-points, spin-polarised): 77 s on 4 vCPUs (AMD EPYC).", "Together these used 36 vCPU-minutes."]}}